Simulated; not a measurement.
{"formula": "C6H10MnN8O", "space_group": "P-1", "property": "effective masses", "method": {"name": "r²SCAN+rVV10 without spin–orbit coupling or phonons, as the bare bands' conductivity masses, averaged over each edge's carriers at 300 K", "program": "The DFT code and BoltzTraP2 26.3.1", "known_error": "We have no test on magnets or on bands as narrow as its electrons' and holes', whose masses depend strongly on the functional, and whose real carriers often hop as small polarons."}, "notes": ["The layers lie in the ab plane.", "A carrier's mass is the harmonic mean over directions.", "The distance to the next band is the least at one k-point, among the states within 0.1 eV of the edge.", "A density-of-states mass is that of one band with both spins which would hold as many carriers.", "The moments are held in their order, which a real crystal may have lost at 300 K. Another order, even of nearly the same energy, can halve or double a heavy mass.", "Values are capped at 50 mₑ. A heavier mass is only rough, and the interpolation's noise can make it far too light.", "Coordinates of k are in the reciprocal axes of the conventional cell.", "The remaining notes are on the crystal's structure and ground state.", "r²SCAN makes azides too stable beside N₂. So an azide can seem stable though the real one would release energy by giving off N₂.", "Without a U, the gap in r²SCAN+rVV10 of a compound with moments on an open d shell can be several times too narrow.", "r²SCAN+rVV10 can choose the wrong magnetic order, or give one to a crystal that really has none."], "caution": "Some of these results are doubtful; see the notes after them.", "values": {"electron_mass_mₑ": 4.2, "electron_masses_by_direction_mₑ": {"at 12° from [11−1]": 2.1, "at 3° from [1−1−1]": 4.2, "at 17° from [101]": "over 50"}, "electron_mass_within_layers_mₑ": 4.6, "electron_density_of_states_mass_mₑ": 3.7, "effective_density_of_conduction_states_at_300_K_per_cm3": 1.8e+20, "conduction_bottom_at": "zone-boundary point k = (0.5, 0, 0)", "distance_to_the_next_conduction_band_of_its_spin_eV": 0.25, "distance_to_the_conduction_bottom_of_the_other_spin_eV": 0.08, "hole_mass_mₑ": 3.2, "hole_masses_by_direction_mₑ": {"along b": 1.1, "along a": 38, "normal to the ab plane": "over 50"}, "hole_mass_within_layers_mₑ": 2.1, "hole_density_of_states_mass_mₑ": 3.9, "effective_density_of_valence_states_at_300_K_per_cm3": 2e+20, "valence_top_at": "zone-boundary point k = (0, 0.5, 0.5)", "distance_to_the_next_valence_band_of_its_spin_eV": 0.2, "distance_to_the_valence_top_of_the_other_spin_eV": 0.12}, "structure": {"cell": {"a": 7.188, "b": 8.349, "c": 9.165, "alpha": 72.99, "beta": 72.64, "gamma": 88.92}, "sites": [["Mn", "1a", 0, 0, 0], ["Mn", "1e", 0.5, 0.5, 0], ["C", "2i", 0.0532, 0.6594, 0.5782], ["C", "2i", 0.077, 0.4158, 0.2694], ["C", "2i", 0.1701, 0.1496, 0.4726], ["C", "2i", 0.2546, 0.6037, 0.5244], ["C", "2i", 0.2929, 0.2179, 0.3176], ["C", "2i", 0.4087, 0.751, 0.4649], ["O", "2i", 0.1874, 0.9141, 0.1493], ["N", "2i", -0.0008, 0.2112, 0.5243], ["N", "2i", 0.1688, 0.8765, 0.8293], ["N", "2i", 0.1988, 0.2251, 0.8707], ["N", "2i", 0.223, 0.7409, 0.8638], ["N", "2i", 0.2498, 0.3553, 0.2185], ["N", "2i", 0.2785, 0.6056, 0.893], ["N", "2i", 0.3459, 0.2547, 0.8899], ["N", "2i", 0.4954, 0.2895, 0.9069], ["H", "2i", 0.0404, 0.5256, 0.1876], ["H", "2i", 0.1245, 0.8688, 0.2668], ["H", "2i", 0.2091, 0.0449, 0.5581], ["H", "2i", 0.2662, 0.5497, 0.4267], ["H", "2i", 0.2785, 0.5054, 0.6242], ["H", "2i", 0.2987, 0.8467, 0.1228], ["H", "2i", 0.3912, 0.8458, 0.36], ["H", "2i", 0.397, 0.8105, 0.5582], ["H", "2i", 0.4281, 0.1638, 0.2729], ["H", "2i", 0.4447, 0.291, 0.5688]], "relaxed_in": "r²SCAN+rVV10", "starting_structure": "a measured one from the Crystallography Open Database"}, "ground_state": {"method": "r²SCAN+rVV10", "program": "dft", "energy_above_hull_meV_per_atom": 269, "magnetic_order": "ferrimagnetic"}, "notes_on_the_results": {"notes": ["Electrons, whose edge lies at the zone-boundary point k = (0.5, 0, 0): 2.12 mₑ at 12° from [11−1], 4.16 at 3° from [1−1−1] and 220 at 17° from [101], with a harmonic mean of 4.18. Within the layers the mass runs from 2.76 mₑ at 12° from b to 13.2 at 13° from a, with a harmonic mean of 4.57. Their density-of-states mass, that of one band with both spins which would hold as many carriers as all their valleys do, is 3.73 mₑ. At the edge's own wavevector, the next band of its spin lies 0.46 eV higher. Among the states within 0.1 eV of the edge, that vertical distance falls to about 0.25 eV. The other spin's edge lies about 0.08 eV higher.", "Holes, whose edge lies at the zone-boundary point k = (0, 0.5, 0.5): 1.11 mₑ along b, 38.2 along a and 960 normal to the ab plane, with a harmonic mean of 3.23. Within the layers the mass runs from 1.11 mₑ along b to 38.2 along a, with a harmonic mean of 2.15. Their density-of-states mass, that of one band with both spins which would hold as many carriers as all their valleys do, is 3.95 mₑ. At the edge's own wavevector, the next band of its spin lies 0.32 eV lower. Among the states within 0.1 eV of the edge, that vertical distance falls to about 0.20 eV. The other spin's edge lies about 0.12 eV lower.", "The gap of these bands, 1.12 eV, is well under HSE06's, 2.39, so their edges may be other states than the real ones, or have other shapes.", "The remaining notes are on the crystal's structure and ground state.", "Its volume ends 6% smaller than in the measured structure from which it began. The calculation leaves out thermal and zero-point expansion.", "Its opposed Mn moments are equal, as in an antiferromagnet, and it counts as ferrimagnetic only because no symmetry relates their sites."]}, "run_times": {"this_property": ["r²SCAN+rVV10 single point with band energies, 5 runs (52 atoms, 96 k-points, spin-polarised): from 54 s (bands at 58 k-points) to 2.6 min (bands at 320 k-points) on 16 vCPUs (AMD EPYC), summing to 8.6 min.", "BoltzTraP2, band interpolation and Boltzmann transport (52 atoms, 8 bands, 578 irreducible k-points): 5 s on 4 vCPUs (Intel Xeon).", "Together these used 2.3 vCPU-hours."]}}